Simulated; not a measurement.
{"formula": "CoRhIr2", "space_group": "I-4m2", "property": "magnetic ground state among collinear orders", "method": {"name": "r²SCAN", "program": "dft", "known_error": "On metals of V to Ni other than oxides and halides in our tests, it told rightly whether a magnet has a net moment or is an antiferromagnet in 82 of 96, made strong magnets' net moments 14% too large on average, and gave moments to 13 of 22 that have no magnetic order. Its competing phases and elements may have used any of our builds. Put on one zero, their energies agreed within 0.13 meV per atom in nine of ten, but about one magnetic run in fifty ended in another state."}, "notes": ["The moments are spins alone, and a site's is that within a sphere whose radius is about 0.4 of its atom's shortest bond.", "A label such as Ir1 counts that element's sites, in the structure's order.", "The values with spin–orbit coupling rest on a further run, with no atom moved and the spins started along c. All the others leave it out.", "r²SCAN puts the magnetic metals Cr, Fe and Co too low in energy beside many of their compounds, so one that has been made can seem unstable, most of all where that element is among its competing phases.", "Plain r²SCAN's moments in the antiferromagnetic metals that we tested were about right where the measured ones are large, but 1 to 2 μB too high where those are about 2 μB or less. Plain r²SCAN also gives moments, small or large, to many metals that have no magnetic order."], "caution": "Some of these results are doubtful; see the notes after them.", "structure": {"cell": {"a": 3.782, "c": 7.491}, "sites": [["Co", "2a", 0, 0, 0], ["Rh", "2c", 0, 0.5, 0.25], ["Ir", "2b", 0, 0, 0.5], ["Ir", "2d", 0, 0.5, 0.75]], "relaxed_in": "r²SCAN", "starting_structure": "a calculated one from the Alexandria database"}, "values": {"magnetic_order": "antiferromagnetic", "kind_of_order_is_decided_in_this_method": false, "net_moment_μB_per_formula_unit": 0.0, "site_moments_μB": {"Co": [2.06, -2.06], "Rh": [0.31, -0.31, 0.15, -0.15], "Ir1": [0.11, -0.11, 0.02, -0.02], "Ir2": [0.25, -0.25, 0.13, -0.13]}, "with_spin_orbit": {"sizes_of_spin_moments_μB": {"Co": 2.03, "Rh": {"from": 0.15, "to": 0.3}, "Ir": {"from": 0.02, "to": 0.24}}}, "without_it_on_the_same_k_points": {"sizes_of_spin_moments_μB": {"Co": 2.05, "Rh": {"from": 0.15, "to": 0.3}, "Ir": {"from": 0.02, "to": 0.25}}}, "list_of_orders": [{"order": "parallel spins", "energy_meV_per_magnetic_atom": 0}, {"order": "the ground state's order (spins opposed in 1/4 of the Co–Co pairs at 3.79 Å, 1/4 at 4.60 Å and half at 7.47 Å)", "energy_meV_per_magnetic_atom": 6.1}, {"order": "spins opposed in half of the Co–Co pairs at 3.79 Å, half at 4.60 Å and all at 7.47 Å", "energy_meV_per_magnetic_atom": 19.6}, {"order": "spins opposed in half of the Co–Co pairs at 3.79 Å, 3/4 at 4.60 Å and none at 7.47 Å", "energy_meV_per_magnetic_atom": 73}, {"order": "spins opposed in all of the Co–Co pairs at 3.79 Å, half at 4.60 Å and all at 7.47 Å", "energy_meV_per_magnetic_atom": 87}]}, "ground_state": {"method": "r²SCAN", "program": "dft", "energy_above_hull_meV_per_atom": 22}, "notes_on_the_results": {"notes": ["By their coarse meshes of k-points, the list's energies can be several meV off.", "The magnetic order is undecided, since the lowest states are too close to rank with confidence. One of them has a net moment of 2.7 μB per formula unit, and the values are for another. Spins are opposed in 1/4 of the Co–Co pairs at 3.78 Å and in 1/4 at 4.60 Å. The spins form (101) layers 3.4 Å apart, two up and two down.", "This is the lowest state found from nine collinear starts. The list's distances and energies, per Co, are from rougher runs with fewer k-points, on the structure relaxed from parallel spins. With the two compared states relaxed and with the full k-points, this state lies 0.5 meV per Co below parallel spins. The list leaves out further states, from +77 up.", "In its magnetic order, a distortion shifts atoms by up to 0.02 Å, which is averaged out in the structure that is given."]}}